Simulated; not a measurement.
{"step": "CH3CH(CH3)OH* → CH3C(CH3)OH* + H*", "face": "Co(0001)", "about": "Part of a network of reactions for the thermal atomic layer deposition of Co on itself. The slab was cut from the crystal at rev-vdW-DF2's lattice (a = 2.478, c = 4.003 Å), and is 6.0 Å thick, with its lowest 50% of atoms held. It's a magnet in rev-vdW-DF2, with up to 1.7 μB on an atom, and the learned potentials that proposed its structures take no spin. In rev-vdW-DF2's tests of this slab with Cl, CO and an adatom, a finer k-mesh than the energies' moved an energy of adsorption by up to 0.02 eV (1.2%), a wider cell (where the site was the same) by 0.01 eV (0.7%), and more held layers by 0.02 eV (0.9%), where the percentages are of those energies' mean size. r²SCAN+rVV10 makes the clean slab a stronger magnet than rev-vdW-DF2 does (1.80 μB an atom against 1.67), and can stand apart on it: counted from CH₄ and H₂, it puts a C atom 0.67 eV higher, against at most 0.13 on the pure metals without spin.", "method": "Plane-wave PAW DFT in our DFT code. rev-vdW-DF2 made the structures and vibrations, from starts that learned potentials proposed, and r²SCAN+rVV10, optB88-vdW and RPBE are single points on those structures. optB88-vdW is close kin to rev-vdW-DF2, so their agreement shows little, and RPBE has no dispersion, so it binds large fragments too weakly. A star marks what is adsorbed. Each fragment is alone in its cell on a clean face, where a film that grows is crowded and rough. Energies are electronic, with no zero-point energy unless they say so. The slab is Co64, with its lowest 32 atoms held, in a cell of 0.85 nm² by 22.5 Å, with a dipole correction. Its k-mesh is 2×2 shifted for structures and 3×3 shifted for energies, which are extrapolated from a Gaussian smearing of 0.2 eV. Each energy had a search for lower electronic states. rev-vdW-DF2's also tested for a magnet, and the other methods have spin only where it found one. Wavenumbers are with the slab held still, so by the reduced mass the stretch of a bond to one of its atoms is too low, by up to about half where that atom is much the lighter. Reactants and products are each at their lowest found, and apart, from runs that aren't among those timed here. Free molecules and solids were relaxed in rev-vdW-DF2 too, in cells and meshes of their own, and each method has one cutoff for them and the slab. Atoms count as bonded within 1.22 times the sum of their covalent radii plus 0.1 Å, and hollows of different stacking aren't told apart.", "search": "The learned potential PET-MAD began 18 scans and 40 guesses with the bonds half made, and refined the lowest, which it also tried at 24 other places. Another learned potential climbed from 32 copies of the lowest tops. DFT tried 2 of the lowest paths, and a lower one may exist. Moves between sites and conformers are taken to be faster than the step. One calculator jumped between all these structures, which is the likely cause of any warning on its trajectory's energy.", "known_errors": ["Against 15 barriers of small molecules on Ru, Rh, Ir and NiAl, derived from measurements (three are those of functionals that match molecular beams, one of them RPBE), the mean absolute error was 0.41 eV (46% of the mean size) in rev-vdW-DF2, 0.50 (55%) in r²SCAN+rVV10, 0.35 (39%) in optB88-vdW and 0.16 (18%) in RPBE. On average rev-vdW-DF2 put the 7 from the gas 0.56 eV (77%) too low, the 5 splittings on the surface 0.29 eV (31%) too low and the 3 recombinations 0.28 eV (22%) too high. In rev-vdW-DF2, 29 differences between them of over 0.2 eV (0.87 on average) were 58% off, and 86% had the right sign. So rev-vdW-DF2 missed our pass mark (0.2 eV and 25%, with differences under 50% off and 85% right in sign). RPBE met it. Trends between faces are barely tested. No measured case had a halogen, a precursor or a large ligand, or was on Mo or a silicide.", "A random 162 steps were searched again on PET-MAD alone, about three times as hard and from another seed. In rev-vdW-DF2 its top was over 0.1 eV lower (about 14% of a typical barrier) in 24, and that much higher in 11. Only 10 of the lower ones were converged saddles that lead to the products, and those were at most 0.5 eV lower.", "As a test of the program alone, VASP made r²SCAN+rVV10 single points on the same structures for 1099 steps of smaller fragments without spin. Its barriers differed from our DFT code's by a mean 0.004 eV (0.6% of their mean size), and by at most 0.03."], "outcome": "The top is a saddle that was converged on DFT's forces, with a negative curvature along its mode. DFT relaxations from its two sides gave the structures before and after it. Those could stop at 0.05 eV/Å, so either may be a shelf and no true minimum.", "top_above_the_reactants_eV": {"rev-vdW-DF2": 0.98, "r²SCAN+rVV10": 1.06, "optB88-vdW": 1.07, "RPBE": 1.4, "range": "0.42 eV, 37% of their mean size (0.09 eV without RPBE)"}, "top_above_the_free_molecule_eV": {"rev-vdW-DF2": 0.27, "r²SCAN+rVV10": 0.22, "optB88-vdW": 0.29, "RPBE": 1.48, "range": "1.26 eV, 223% of their mean size (0.07 eV without RPBE)", "signs": "agree"}, "reaction_energy_eV": {"rev-vdW-DF2": 0.24, "r²SCAN+rVV10": 0.3, "optB88-vdW": 0.32, "RPBE": 0.75, "range": "0.51 eV, 127% of their mean size (0.08 eV without RPBE)", "signs": "agree"}, "rates": {"about": "By transition-state theory, at kT/h over the highest in free energy of the top and the two sides, with no tunnelling, diffusion or count of equivalent paths. Where two fragments meet, a constant is per site, and is to be multiplied by both coverages. The adsorbate's atoms vibrate harmonically on a rigid slab, with imaginary modes and those under 50 cm⁻¹ raised to that, which understates the entropy of what is loosely bound.", "°C": [200, 300, 400], "forward": {"rev-vdW-DF2_zero_point_change_to_the_top_eV": -0.18, "rev-vdW-DF2_prefactor_over_the_top_at_300_°C_per_s": "2.2e+12", "log10_rate_constant_per_s": {"rev-vdW-DF2": [3.8, 5.3, 6.4], "r²SCAN+rVV10": [2.9, 4.6, 5.8], "optB88-vdW": [2.8, 4.5, 5.7], "RPBE": [-0.7, 1.6, 3.3], "range": [4.5, 3.7, 3.1], "range_without_RPBE": [1.0, 0.8, 0.7]}}, "backward": {"rev-vdW-DF2_zero_point_change_to_the_top_eV": -0.02, "rev-vdW-DF2_prefactor_over_the_top_at_300_°C_per_s": "3.5e+13", "log10_rate_constant_per_s": {"rev-vdW-DF2": [5.8, 7.2, 8.2], "r²SCAN+rVV10": [5.5, 7.0, 8.0], "optB88-vdW": [5.7, 7.1, 8.1], "RPBE": [6.8, 8.0, 8.9], "range": [1.3, 1.0, 0.9], "range_without_RPBE": [0.3, 0.2, 0.2]}}, "from_the_gas": {"about": "Of an ideal gas that is trapped at every collision, and then either leaves or takes this step, on 15 sites a nm².", "collisions_per_site_and_s_at_10_Pa": [10000.0, 9500.0, 8700.0], "log10_chance_per_collision": {"rev-vdW-DF2": [-5.8, -5.4, -5.1], "r²SCAN+rVV10": [-5.2, -4.9, -4.6], "optB88-vdW": [-6.0, -5.6, -5.2], "RPBE": [-18.7, -16.0, -14.1], "range": [13.5, 11.1, 9.5], "range_without_RPBE": [0.8, 0.7, 0.6]}}}, "in_rev-vdW-DF2": {"apart": {"CH3CH(CH3)OH*": "O to 1 Co", "CH3C(CH3)OH*": "C to 1 Co; O to 1 Co", "H*": "H to 3 Co"}, "along_the_path": {"before": {"eV_against_the_top_on_the_structures_mesh": -0.96, "parting_C5–H6_Å": 1.11, "bonded": "O to 1 Co"}, "top": {"eV_against_the_top_on_the_structures_mesh": 0.0, "parting_C5–H6_Å": 1.54, "bonded": "C to 1 Co; H to 1 Co; O to 1 Co"}, "after": {"eV_against_the_top_on_the_structures_mesh": -0.65, "parting_C5–H6_Å": 2.47, "bonded": "C to 1 Co; H to 3 Co; O to 1 Co"}}, "at_the_top": {"bonds_to_the_slab_Å": {"C5–Co(s)": [2.24], "H6–Co(s)": [1.53], "O11–Co(s)": [2.17]}, "own_bonds_Å": {"C1–C5": 1.51, "C5–C7": 1.52, "C5–O11": 1.47}, "bader_charge_e": -0.15, "bader_charges_e": {"C1": 0.03, "C5": 0.29, "C7": 0.01, "O11": -1.03}, "work_function_eV": {"clean": 5.21, "with_it": 4.18}, "d_band_centre_of_the_bonded_atoms_when_clean_eV": -1.39, "moment_of_the_cell_μB": {"clean": 106.89, "with_it": 106.09}, "largest_move_of_a_slab_atom_Å": 0.11, "wavenumbers_cm-1": "915i 52 86 90 103 206 235 261 302 376 418 474 488 498 726 888 916 979 1061 1083 1121 1281 1348 1364 1398 1412 1428 1434 1893 2890 2911 2948 2976 3005 3009 3458", "structure_Å": "C1 0.00 0.00 2.92; H2 0.40 0.00 3.96; H3 0.54 0.77 2.35; H4 -1.06 0.29 2.95; C5 0.17 -1.38 2.32; H6 -1.05 -1.52 1.39; C7 -0.36 -2.48 3.22; H8 -1.43 -2.34 3.42; H9 0.19 -2.47 4.18; H10 -0.24 -3.47 2.75; O11 1.61 -1.57 2.15; H12 1.81 -2.53 2.23; Co(s) -0.22 -1.37 0.11; Co(s) 2.24 -1.36 0.08"}}, "notes": ["No barrier was sought between the gas and its adsorbed state."], "run_times": ["a search for a fragment's poses with the learned potential PET-MAD (76 atoms): 987 s on 16 vCPUs (AMD EPYC).", "a search for a step's saddles with the learned potential PET-MAD (76 atoms): 1,812 s on 16 vCPUs (AMD EPYC).", "rev-vdW-DF2 search for a saddle and its ends in our DFT code, with the learned potential PET-MAD choosing the steps (76 atoms): 1,655 s on 16 vCPUs (Intel Xeon).", "rev-vdW-DF2 relaxation of a slab in our DFT code (64 atoms): 82 s on 16 vCPUs (Intel Xeon).", "rev-vdW-DF2 single point on a slab in our DFT code, with a search for lower electronic states, 3 runs (64 to 76 atoms): 138 to 294 s each on 16 vCPUs (AMD EPYC, Intel Xeon).", "r²SCAN+rVV10 single point on a slab in our DFT code, with a search for lower electronic states, 2 runs (64 to 76 atoms): 241 to 353 s each on 16 vCPUs (AMD EPYC).", "optB88-vdW single point on a slab in our DFT code, with a search for lower electronic states, 2 runs (64 to 76 atoms): 251 to 277 s each on 16 vCPUs (Intel Xeon).", "RPBE single point on a slab in our DFT code, with a search for lower electronic states, 2 runs (64 to 76 atoms): 124 to 149 s each on 16 vCPUs (AMD EPYC).", "searches for saddles and their ends with a learned potential, and not DFT (76 atoms): 18 s on one shared H100.", "rev-vdW-DF2 force constants of an adsorbate by finite differences in our DFT code, 2 runs (76 atoms): 553 to 1,010 s each on 16 vCPUs (AMD EPYC, Intel Xeon)."]}